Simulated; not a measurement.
{"formula": "Bi3AsSe3", "space_group": "P2_1/m", "property": "surface energy and band edges", "of": {"face": "(0 0 1)", "termination": "BiSe, with Se at 0.15 Å beneath it as cut"}, "method": {"name": "r²SCAN+rVV10 on a slab, with HSE06 for the band edges that are marked so", "program": "dft", "known_error": "In our tests on ten faces, ionisation energies were on average 0.4 eV off in HSE06 and 0.8 in r²SCAN, and up to 1.1 and 1.7 too low (MgO), and seven faces' affinities 0.3 and 0.4 eV off on average, and up to 0.9 and 1.2; the surface energy is untested."}, "notes": ["The cut breaks 5.7 Bi–Se (3.05 Å) bonds per nm², for the two new faces together.", "The slab is bare and stoichiometric. A learned potential (PET-OMat) chose its cut and starting positions, from which r²SCAN+rVV10 relaxed it, with its middle held. A reconstruction may have been missed.", "The remaining notes are on the crystal's structure and ground state.", "Without spin–orbit coupling, the gap in r²SCAN+rVV10 of a compound of Pb, Bi or Po can be far wider than the real one, as it is in PbTe and Bi₂Te₃.", "With spin–orbit coupling a gap in r²SCAN+rVV10 is usually too narrow, so it needn't be nearer the real one than the gap without."], "caution": "Some of these results are doubtful; see the notes after them.", "values": {"surface_energy_J_per_m2": 0.25, "ionisation_energy_eV": 5.01, "electron_affinity_eV": 4.44, "ionisation_energy_hse06_eV": 5.08, "electron_affinity_hse06_eV": 4.4, "gap_at_face_eV": 0.57, "tensile_surface_stress_averaged_over_directions_N_per_m": -0.1, "outer_atoms_move_out_from_slab_middle_A": {"Bi": -0.06, "Se": -0.02}}, "structure": {"cell": {"a": 8.431, "b": 4.177, "c": 11.841, "beta": 93.71}, "sites": [["Bi", "2e", 0.1283, 0.25, 0.3645], ["Bi", "2e", 0.1584, 0.25, 0.881], ["Bi", "2e", 0.6295, 0.25, 0.3508], ["As", "2e", 0.1361, 0.25, 0.6317], ["Se", "2e", 0.0947, 0.25, 0.1315], ["Se", "2e", 0.6019, 0.25, 0.1188], ["Se", "2e", 0.6404, 0.25, 0.6198]], "relaxed_in": "r²SCAN+rVV10", "starting_structure": "a calculated one from the Alexandria database", "slab": {"atoms": 28, "thickness_A": 23.6, "surface_cell": {"a": 4.18, "b": 8.43, "gamma": 90.0}}}, "ground_state": {"method": "r²SCAN+rVV10", "program": "dft", "energy_above_hull_meV_per_atom": 59, "magnetic_order": "none"}, "notes_on_the_results": {"notes": ["The values leave out spin–orbit coupling, which takes the crystal's gap from 0.57 to 0.00 eV, and can move both band edges. If it inverts the bands, the real face may have states that cross the gap.", "Another cut of this face gives 0.35 J/m²."]}, "run_times": {"this_property": ["The learned potential PET-OMat, first guess at the structure, which DFT may not use (14 atoms): 12 s on 4 vCPUs (AMD EPYC).", "The learned potential PET-OMat, screening and relaxations of candidate slabs, 3 runs (at most 128 atoms): from 49 s (1 face) to 6.0 min (15 faces) on 16 vCPUs, summing to 7.7 min.", "r²SCAN+rVV10 relaxation in a fixed cell, 2 runs (cell with vacuum): 27 s (14 atoms, 18 k-points, 6 steps) and 3.5 min (28 atoms, 12 k-points, 8 steps) on 4 vCPUs.", "r²SCAN+rVV10 single point, 4 runs: from 13 s (14 atoms, 84 k-points) to 45 s (14 atoms, 28 k-points, cell with vacuum) on 4 vCPUs, summing to 2.1 min.", "r²SCAN+rVV10 relaxation in a fixed cell, 8 runs (cell with vacuum): from 25 s (14 atoms, 18 k-points, 12 steps) to 2.1 min (42 atoms, 12 k-points, 7 steps) on 16 vCPUs (Intel Xeon), summing to 8.6 min.", "r²SCAN+rVV10 single point, 11 runs: from 9 s (14 atoms, 70 k-points) to 87 s (42 atoms, 14 k-points, cell with vacuum) on 16 vCPUs (Intel Xeon), summing to 5.2 min.", "r²SCAN+rVV10 single point, 3 runs (14 atoms, cell with vacuum): from 11 s (8 k-points) to 28 s (28 k-points) on 4 vCPUs (Intel Xeon), summing to 59 s.", "r²SCAN+rVV10 single point with band energies, 5 runs (cell with vacuum): from 37 s (28 atoms, 28 k-points, bands at 26 k-points) to 1.7 min (42 atoms, 14 k-points, bands at 21 k-points) on 16 vCPUs (Intel Xeon), summing to 5.8 min.", "r²SCAN+rVV10 single point with band energies, 2 runs (14 atoms, 48 k-points, bands at 1 k-point): 21 s each on 4 vCPUs (Intel Xeon).", "HSE06 single point with band energies (14 atoms, 48 k-points, bands at 8 k-points): 51 s on 32 vCPUs (AMD EPYC).", "HSE06 single point, 5 runs (8 k-points, cell with vacuum): from 29 s (14 atoms) to 4.3 min (28 atoms) on 16 vCPUs (Intel Xeon), summing to 12 min.", "Together these used 11 vCPU-hours.", "These runs were for 5 cuts of its faces together."]}}